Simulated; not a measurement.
{"formula": "V3Sn", "space_group": "Pm-3n", "property": "relaxed structure and ground state", "method": {"name": "vdW-DF3-opt2", "program": "VASP 6.6.1", "in_general": "The crystal is relaxed with density functional theory in VASP, a plane-wave PAW code, using vdW-DF3-opt2, a nonlocal van der Waals functional, with spin. DFT starts from a learned potential's guess (PET-MAD or PET-OMat) where that lies near the starting structure, and from the starting structure too where the guess goes far. A few collinear magnetic orders are tried wherever a moment survives, and the relaxation keeps the starting symmetry unless such an order lowers it. All this is at 0 K, for perfectly ordered crystals, without zero-point energy, spin–orbit coupling or a Hubbard U. VASP gives the energies, forces and stresses, and our own optimiser moves the atoms and the cell, with the stress corrected for the finite cutoff."}, "structure": {"cell": {"a": 4.922}, "sites": [["V", "6c", 0.25, 0, 0.5], ["Sn", "2a", 0, 0, 0]], "relaxed_in": "vdW-DF3-opt2", "starting_structure": "a measured one from the Crystallography Open Database", "before_relaxation": {"space_group": "Pm-3n", "cell": {"a": 4.97}, "sites": [["V", "6c", 0.25, 0, 0.5], ["Sn", "2a", 0, 0, 0]]}}, "values": {"volume_Å3_per_atom": 14.91, "density_g_per_cm3": 7.56, "formation_energy_eV_per_atom": -0.071, "band_gap_eV": 0.0, "magnetic_order": "none"}, "measured": ["Measured at an unlisted temperature: a = 4.970 Å (Kanematsu, Transactions of the Japan Institute of Metals, 1986; COD 1540204). The relaxed volume is 2.9% smaller."], "notes_on_the_results": {"notes": ["Relaxed V₃Sn: space group Pm-3n, 8 atoms in the primitive cell, 14.91 Å³ per atom, 7.56 g/cm³", "Neighbours: V has 10 V (2 at 2.46 and 8 at 3.01 Å) and 4 Sn at 2.75 Å. Sn has 12 V at 2.75 Å [icosahedron].", "Formation energy: −0.071 eV per atom, from bcc V (space group Im-3m) and white Sn (space group I4_1/amd; vdW-DF3-opt2 puts this form 13 meV per atom lower than grey Sn).", "Magnetism: no moments. No lower state came from starting with parallel or opposed spins. The first, coarse run had moments, which died in the relaxation.", "Band gap (vdW-DF3-opt2): none, so it is a metal. The density of states at the Fermi level, averaged over about 0.1 eV, is 1.77 per eV per atom."]}, "run_times": {"this_calculation": ["VASP, vdW-DF3-opt2 single point, 8 runs (8 atoms): from 35 s (256 k-points, light settings) to 3.1 min (256 k-points, spin-polarised, light settings) on 16 vCPUs (AMD EPYC), summing to 13 min.", "VASP, vdW-DF3-opt2 single point, 3 runs (16 atoms, 128 k-points, spin-polarised, light settings): 5.0 to 7.9 min each on 32 vCPUs (AMD EPYC), summing to 19 min.", "The learned potential PET-OMat, finite-difference Hessian to precondition DFT's relaxation, 2 runs (8 atoms): 8 to 10 s each on 4 vCPUs (AMD EPYC).", "VASP, vdW-DF3-opt2 relaxation, 2 runs (8 atoms, 256 k-points, spin-polarised, 3 steps): 5.5 to 7.1 min each on 16 vCPUs (AMD EPYC).", "VASP, vdW-DF3-opt2 single point with band energies (8 atoms, 500 k-points, bands at 72 k-points): 3.9 min on 16 vCPUs (AMD EPYC).", "Together these used 18 vCPU-hours."]}}